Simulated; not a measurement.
{"formula": "VRuPt2", "space_group": "Pmmn", "property": "relaxed structure and formation energy", "method": {"name": "r²SCAN", "program": "dft", "known_error": "On magnetic metals in our tests, it missed measured formation enthalpies by 0.08 eV per atom and volumes by 2% on average. Its competing phases and elements may have used any of our builds. Put on one zero, their energies agreed within 0.13 meV per atom in nine of ten, but about one magnetic run in fifty ended in another state."}, "notes": ["A learned potential took the relaxation's first steps, and DFT finished it. No distortion of lower symmetry was looked for, except any that an order of spins or orbitals brings, so the crystal may be unstable against one.", "The values with spin–orbit coupling rest on a further run, with no atom moved and the spins started along c. All the others leave it out.", "The hull is built from a list of measured and predicted phases of these elements, in the same method. Most of those were relaxed by a learned potential and then loosely by DFT, which in a few left the potential's cell as it was.", "In our tests the cohesive energies of 22 transition metals missed by 0.4 eV per atom on average, and a compound carries its elements' errors in proportion.", "The states at the Fermi level are averaged over about 0.1 eV.", "The formation energy is relative to bcc V, hcp Ru and fcc Pt.", "Our list of phases has no other structure of this formula, so none was compared.", "The magnetic orders were compared without spin–orbit coupling, which is strong on Ru, and can change which is lowest.", "r²SCAN can give a metal moments that are too large, or that the real one lacks, and can choose the wrong order."], "values": {"formation_energy_eV_per_atom": -0.418, "energy_above_hull_meV_per_atom": 43, "cohesive_energy_eV_per_atom": 6.0, "band_gap_eV": 0.0, "states_at_fermi_level_per_eV_per_atom": 0.58, "unenhanced_sommerfeld_coefficient_mJ_per_K2_per_mol_of_atoms": 1.36, "density_g_per_cm3": 15.78, "volume_Å3_per_atom": 14.26, "magnetic_order": "ferrimagnetic", "kind_of_order_is_decided_in_this_method": true, "net_moment_μB_per_formula_unit": 0.64, "formation_energy_with_spin_orbit_eV_per_atom": -0.414, "band_gap_with_spin_orbit_eV": 0.0, "states_at_fermi_level_with_spin_orbit_per_eV_per_atom": 0.63, "dimensions_of_bonding": 3, "is_polar": false, "nearest_neighbours_Å": {"V–Ru": 2.66, "Pt–Pt": 2.7}, "neighbours": {"V": "4 Ru (2 at 2.66 and 2 at 2.70 Å) and 8 Pt (4 at 2.70, 2 at 2.72 and 2 at 2.82 Å) [anticuboctahedron]", "Ru": "4 V (2 at 2.66 and 2 at 2.70 Å) and 8 Pt (4 at 2.70, 2 at 2.73 and 2 at 2.81 Å) [anticuboctahedron]", "Pt": "4 Pt (1 at 2.70, 1 at 2.71 and 2 at 2.72 Å), 4 Ru (2 at 2.70, 1 at 2.73 and 1 at 2.81 Å) and 4 V (2 at 2.70, 1 at 2.72 and 1 at 2.82 Å) [anticuboctahedron]"}, "shortest_distances_of_other_pairs_Å": {"V–V": 3.79, "Ru–Ru": 3.8}, "lowest_mixture_of_other_formulas": [{"formula": "VPt2", "space_group": "Immm", "share_of_atoms": 0.75, "formation_energy_eV_per_atom": -0.615, "structure_is_from": "the Materials Project"}, {"formula": "Ru", "share_of_atoms": 0.25}], "energy_above_that_mixture_meV_per_atom": 43}, "structure": {"origin_choice": 2, "cell": {"a": 4.36, "b": 5.407, "c": 4.84}, "sites": [["V", "2a", 0.25, 0.25, 0.1571], ["Ru", "2b", 0.25, 0.75, 0.1583], ["Pt", "4e", 0.25, 0.0007, 0.668]], "relaxed_in": "r²SCAN", "before_relaxation": {"source": "a calculated one from the Alexandria database", "space_group": "Pmmn", "origin_choice": 2, "cell": {"a": 4.378, "b": 5.444, "c": 4.858}, "sites": [["V", "2a", 0.25, 0.25, 0.1557], ["Ru", "2b", 0.25, 0.75, 0.1594], ["Pt", "4e", 0.25, 0.0009, 0.6692]]}}, "run_times": {"relaxation_and_ground_state": ["The learned potential PET-OMat, first guess at the structure, which DFT may not use (8 atoms): 7 s on 4 vCPUs (Intel Xeon).", "r²SCAN single point, 7 runs (8 atoms, spin-polarised): from 61 s (96 k-points) to 8.9 min (420 k-points, light settings) on 4 vCPUs (Intel Xeon), summing to 30 min.", "r²SCAN single point, 4 runs (8 atoms, 420 k-points, spin-polarised, light settings): 64 s to 3.1 min each on 16 vCPUs, summing to 9.4 min.", "r²SCAN relaxation, 6 runs: from 9 s (8 atoms, 336 k-points, spin-polarised, 5 steps) to 27 s (16 atoms, 168 k-points, spin-polarised, 5 steps) on 16 vCPUs, summing to 1.8 min.", "r²SCAN single point, 18 runs (8 atoms): from 11 s (420 k-points, light settings) to 85 s (420 k-points, spin-polarised, light settings) on 4 vCPUs (Intel Xeon), summing to 15 min.", "r²SCAN single point, 35 runs (spin-polarised): from 8 s to 40 s (both of those: 8 atoms, 420 k-points, light settings) on 16 vCPUs, summing to 11 min.", "r²SCAN single point with band energies (8 atoms, 784 k-points, bands at 320 k-points, spin-polarised): 12 s on 16 vCPUs (AMD EPYC).", "r²SCAN single point with density of states (8 atoms, 216 k-points, 1,728-point k-mesh for the density of states, spin-polarised): 25 s on 16 vCPUs (Intel Xeon).", "r²SCAN+SOC single point with density of states (8 atoms, 216 k-points, 1,728-point k-mesh for the density of states): 69 s on 16 vCPUs (Intel Xeon).", "Together these used 9.4 vCPU-hours."]}}